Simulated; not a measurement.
{"series": "Ions by the loss of Cl from MCl(OMe)3, in the gas", "what_changes": "the central atom, M", "about": "These values are gathered from the members' own records, and the series may have further members that aren't given here. A pair of members is compared in the methods that have both. The methods disagree on it if two put it in opposite orders, each by more than any stated margin, and it's otherwise too close to tell if one is within that margin. Signs are counted likewise. A percentage is null where the mean size is within the margin. Agreement between methods doesn't show that they're right.", "quantities": [{"quantity": "the threshold at 0 K of dissociative attachment, with the electron on what is lost, in eV", "methods_and_checks": ["A threshold is the least energy that an electron has to bring for the parts at rest, with no barrier or resonance calculated, and a negative one means that the step gives out energy. Single points in PySCF, in a triple-zeta basis with diffuse functions (quadruple zeta for CCSD(T)), on ωB97X-D3(BJ) structures, with a shared spin–orbit shift and, unless the value is vertical, zero-point energy. A member may never have been made. Each ion has the lowest form that any start reached. Other isomers weren't searched for, and may lie lower. Thresholds of attachment aren't checked against measurements."], "members": [{"member": "e⁻ + TiCl(OMe)3 → Ti(OMe)3 + Cl⁻", "ωB97M-V": 0.57, "PBE0-D3(BJ)": 0.73, "r²SCAN-D4": 0.99, "B2GP-PLYP-D3(BJ)": 0.9}, {"member": "e⁻ + ZrCl(OMe)3 → Zr(OMe)3 + Cl⁻", "ωB97M-V": 1.61, "PBE0-D3(BJ)": 1.61, "r²SCAN-D4": 1.6, "B2GP-PLYP-D3(BJ)": 1.71}, {"member": "e⁻ + HfCl(OMe)3 → Hf(OMe)3 + Cl⁻", "ωB97M-V": 1.86, "PBE0-D3(BJ)": 1.82, "r²SCAN-D4": 1.81, "B2GP-PLYP-D3(BJ)": 1.93}, {"member": "e⁻ + SiCl(OMe)3 → Si(OMe)3 + Cl⁻", "ωB97M-V": 1.68, "PBE0-D3(BJ)": 1.53, "r²SCAN-D4": 1.46, "B2GP-PLYP-D3(BJ)": 1.6, "CCSD(T)": 1.66}], "agreement": {"margin": 0.05, "all methods": {"on_each_member's_sign": {"agree": 4, "disagree": 0}, "on_each_pair's_order": {"agree": 5, "disagree": 1}}, "PBE0-D3(BJ) against ωB97M-V": {"on_each_member's_sign": {"agree": 4, "disagree": 0}, "on_each_pair's_order": {"agree": 5, "disagree": 1}, "mean_difference": -0.0075, "mean_absolute_difference_as_percent_of_the_mean_size": 6.1, "mean_absolute_difference_in_changes_between_members_as_percent_of_their_mean_size": 24.6}, "r²SCAN-D4 against ωB97M-V": {"on_each_member's_sign": {"agree": 4, "disagree": 0}, "on_each_pair's_order": {"agree": 5, "disagree": 1}, "mean_difference": 0.035, "mean_absolute_difference_as_percent_of_the_mean_size": 12.2, "mean_absolute_difference_in_changes_between_members_as_percent_of_their_mean_size": 49.7}, "B2GP-PLYP-D3(BJ) against ωB97M-V": {"on_each_member's_sign": {"agree": 4, "disagree": 0}, "on_each_pair's_order": {"agree": 5, "disagree": 1}, "mean_difference": 0.105, "mean_absolute_difference_as_percent_of_the_mean_size": 10.1, "mean_absolute_difference_in_changes_between_members_as_percent_of_their_mean_size": 32.0}}}, {"quantity": "the threshold at 0 K of dissociative ionisation, in eV", "methods_and_checks": ["A threshold is the least energy that an electron has to bring for the parts at rest, with no barrier or resonance calculated, and a negative one means that the step gives out energy. Single points in PySCF, in a triple-zeta basis with diffuse functions (quadruple zeta for CCSD(T)), on ωB97X-D3(BJ) structures, with a shared spin–orbit shift and, unless the value is vertical, zero-point energy. A member may never have been made. Each ion has the lowest form that any start reached. Other isomers weren't searched for, and may lie lower. The check that follows covers only the members that are marked as within it. On 16 measured thresholds of dissociative ionisation (of halomethanes, three hydrides and three carbonyls), ωB97M-V is off by a mean of 0.25 eV (2.1%), which passes the limit of 3% that was set beforehand, as do its trends."], "members": [{"member": "e⁻ + TiCl(OMe)3 → Ti(OMe)3⁺ + Cl + 2 e⁻", "ωB97M-V": 10.92, "PBE0-D3(BJ)": 10.88, "r²SCAN-D4": 10.96, "B2GP-PLYP-D3(BJ)": 10.84}, {"member": "e⁻ + ZrCl(OMe)3 → Zr(OMe)3⁺ + Cl + 2 e⁻", "ωB97M-V": 11.07, "PBE0-D3(BJ)": 11.0, "r²SCAN-D4": 11.03, "B2GP-PLYP-D3(BJ)": 11.04}, {"member": "e⁻ + HfCl(OMe)3 → Hf(OMe)3⁺ + Cl + 2 e⁻", "ωB97M-V": 11.38, "PBE0-D3(BJ)": 11.31, "r²SCAN-D4": 11.37, "B2GP-PLYP-D3(BJ)": 11.34}, {"member": "e⁻ + SiCl(OMe)3 → Si(OMe)3⁺ + Cl + 2 e⁻", "ωB97M-V": 11.21, "PBE0-D3(BJ)": 11.22, "r²SCAN-D4": 11.25, "B2GP-PLYP-D3(BJ)": 11.09, "CCSD(T)": 11.21}], "agreement": {"margin": 0.05, "all methods": {"on_each_member's_sign": {"agree": 4, "disagree": 0}, "on_each_pair's_order": {"agree": 5, "disagree": 0, "too_close_to_tell": 1}}, "PBE0-D3(BJ) against ωB97M-V": {"on_each_member's_sign": {"agree": 4, "disagree": 0}, "on_each_pair's_order": {"agree": 6, "disagree": 0}, "mean_difference": -0.0425, "mean_absolute_difference_as_percent_of_the_mean_size": 0.4, "mean_absolute_difference_in_changes_between_members_as_percent_of_their_mean_size": 17.8}, "r²SCAN-D4 against ωB97M-V": {"on_each_member's_sign": {"agree": 4, "disagree": 0}, "on_each_pair's_order": {"agree": 6, "disagree": 0}, "mean_difference": 0.0075, "mean_absolute_difference_as_percent_of_the_mean_size": 0.3, "mean_absolute_difference_in_changes_between_members_as_percent_of_their_mean_size": 19.1}, "B2GP-PLYP-D3(BJ) against ωB97M-V": {"on_each_member's_sign": {"agree": 4, "disagree": 0}, "on_each_pair's_order": {"agree": 5, "disagree": 0, "too_close_to_tell": 1}, "mean_difference": -0.0675, "mean_absolute_difference_as_percent_of_the_mean_size": 0.6, "mean_absolute_difference_in_changes_between_members_as_percent_of_their_mean_size": 20.4}}}, {"quantity": "the threshold at 0 K of dissociative attachment, with the electron on what remains, in eV", "methods_and_checks": ["A threshold is the least energy that an electron has to bring for the parts at rest, with no barrier or resonance calculated, and a negative one means that the step gives out energy. Single points in PySCF, in a triple-zeta basis with diffuse functions (quadruple zeta for CCSD(T)), on ωB97X-D3(BJ) structures, with a shared spin–orbit shift and, unless the value is vertical, zero-point energy. A member may never have been made. Each ion has the lowest form that any start reached. Other isomers weren't searched for, and may lie lower. Thresholds of attachment aren't checked against measurements."], "members": [{"member": "e⁻ + TiCl(OMe)3 → Ti(OMe)3⁻ + Cl", "ωB97M-V": 4.1, "PBE0-D3(BJ)": 4.35, "r²SCAN-D4": 4.61, "B2GP-PLYP-D3(BJ)": 4.45}, {"member": "e⁻ + ZrCl(OMe)3 → Zr(OMe)3⁻ + Cl", "ωB97M-V": 4.94, "PBE0-D3(BJ)": 4.92, "r²SCAN-D4": 5.0, "B2GP-PLYP-D3(BJ)": 4.92}, {"member": "e⁻ + HfCl(OMe)3 → Hf(OMe)3⁻ + Cl", "ωB97M-V": 5.11, "PBE0-D3(BJ)": 5.05, "r²SCAN-D4": 5.16, "B2GP-PLYP-D3(BJ)": 5.07}, {"member": "e⁻ + SiCl(OMe)3 → Si(OMe)3⁻ + Cl", "ωB97M-V": 3.73, "PBE0-D3(BJ)": 3.75, "r²SCAN-D4": 3.81, "B2GP-PLYP-D3(BJ)": 3.81, "CCSD(T)": 3.75}], "agreement": {"margin": 0.05, "all methods": {"on_each_member's_sign": {"agree": 4, "disagree": 0}, "on_each_pair's_order": {"agree": 6, "disagree": 0}}, "PBE0-D3(BJ) against ωB97M-V": {"on_each_member's_sign": {"agree": 4, "disagree": 0}, "on_each_pair's_order": {"agree": 6, "disagree": 0}, "mean_difference": 0.0475, "mean_absolute_difference_as_percent_of_the_mean_size": 2.0, "mean_absolute_difference_in_changes_between_members_as_percent_of_their_mean_size": 19.5}, "r²SCAN-D4 against ωB97M-V": {"on_each_member's_sign": {"agree": 4, "disagree": 0}, "on_each_pair's_order": {"agree": 6, "disagree": 0}, "mean_difference": 0.175, "mean_absolute_difference_as_percent_of_the_mean_size": 3.9, "mean_absolute_difference_in_changes_between_members_as_percent_of_their_mean_size": 28.1}, "B2GP-PLYP-D3(BJ) against ωB97M-V": {"on_each_member's_sign": {"agree": 4, "disagree": 0}, "on_each_pair's_order": {"agree": 6, "disagree": 0}, "mean_difference": 0.0925, "mean_absolute_difference_as_percent_of_the_mean_size": 2.7, "mean_absolute_difference_in_changes_between_members_as_percent_of_their_mean_size": 25.5}}}]}